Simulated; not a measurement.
{"title": "Diffusion of Ag through ordered Ti₂CN, by Ti vacancies", "series": ["Ag in conducting nitrides, on a metal's site", "Guests in ordered Ti₂CN, on the Ti site"], "method": "Plane-wave PAW DFT in our DFT code, in a neutral periodic cell of the ideal crystal, of fixed size, at 0 K, with no zero-point energy or spin–orbit coupling. The learned potential PET-OMat-S 1.0 proposed starting structures, and gives none of the values. r²SCAN relaxed them with quicker settings: a 2×2×2 k-mesh, a smearing of 0.2 eV, coarser grids, larger cores for a host's late metals, and plane waves that fade out around 390 eV. r²SCAN's energies are single points at those structures, on a 6×6×6 mesh (interpolated from a coarser one) with that cutoff at 510 eV and a search for lower electronic and magnetic states, and are extrapolated from a smearing of 0.1 eV to none. PBEsol, RPBE and optB86b-vdW gave single points on the coarse mesh, with spin only where r²SCAN has moments and with those structures stretched to each one's own lattice, and take r²SCAN's correction for the mesh. HSE06 did likewise at r²SCAN's lattice, for r²SCAN's lowest form and highest saddle alone, though a hybrid on so coarse a mesh is unreliable in a conductor.", "search": "The potential found 37 forms and tried 172 paths between them. r²SCAN then made 25 relaxations, screened the saddles that could matter by single points, and made 25 climbing-image elastic bands, from bent starts. No saddle's vibrations were calculated. The search allows one vacancy, within 5.4 Å of the guest, and at most one host atom on a wrong site, so it leaves out clusters of vacancies. This is diffusion through the perfect lattice, while in a real film grain boundaries are often much faster.", "definitions": "The migration barrier is the highest saddle of the lowest path found on which the guest can travel without end, over the defect's lowest form. The pair has to travel as a whole, so the vacancy must also get round the guest, or leave it and come back. A binding energy is positive where the two attract. The activation energies are the highest saddle over the lone guest on its site, with and without the cost of making the vacancy, and hold at low temperature while few guests are paired. But where a vacancy costs less than the binding energy, most guests on these sites are paired in equilibrium, so the one with equilibrium vacancies counts from the pair, and equals the migration barrier. Clusters aren't allowed for. A guest that prefers another sort of site has to pay that difference too. A removed host atom joins its own pure element (hexagonal close-packed Ti; diamond; N₂ gas), so energies for different sites aren't for one equilibrium. A relaxation volume is by how much the defect would swell the crystal at a fixed shape (which the bulk modulus also assumes), and directions are on the conventional cell's three axes.", "known_errors": "Against measurements, the main method's activation energies with equilibrium vacancies, taken at a pure element's chemical potential or midway between the two and not at these records' narrower limits, were 51% off on average (2.25 eV, and at worst 101% too high, for Mo in MoSi₂) for 10 cases in TiC, ZrC, NbC, NiAl, MoSi₂, TiSi₂, CoSi₂ and TiN, and 9 were too high. That misses our mark for the values. The other functionals erred alike. The cell's size and the search's limits explain a part. The rest, which wasn't tested, is probably that real samples are off stoichiometry, and diffuse by clusters of defects or along boundaries. So diffusion in a real film may be many decades faster. The barrier wasn't checked apart from the other terms. In tests, a final mesh 1.6 times as dense moved 9 barriers by 0.01 eV on average (0.4% of their size, and 0.03 eV at most), and 21 vacancies' formation energies by 0.03 eV on average (1.4% of their size, and 0.13 eV at most). Cells of twice the size moved 14 barriers by 0.09 eV on average (3.0% of their size, and 0.39 eV at most), and 12 vacancies' formation energies by 0.07 eV on average (2.3% of their size, and 0.29 eV at most). VASP in our DFT code's place moved 7 barriers by 0.01 eV on average (0.3% of their size, and 0.02 eV at most), and 4 vacancies' formation energies by 0.01 eV on average (0.3% of their size, and 0.02 eV at most). The search can miss a lower path or form. Of 53 routes that a test searched again, twice as hard and with other potentials, 4 ended with a saddle or a resting form over 0.1 eV lower, and 2 with one that much higher, by up to 23% of the barrier. Binding energies are less sure in proportion. The denser mesh moved 7 of them by 0.03 eV on average (9% of their size, and 0.06 eV at most), and the larger cells moved 10 by 0.04 eV (10%, and 0.14 eV at most).", "doubts": ["Some of these results are doubtful; see the notes after them."], "host": {"name": "ordered Ti₂CN", "structure": "rock salt with C and N in the γ-LiFeO₂ order, as a model of the random alloy", "space_group": "I4_1/amd (141)", "r²SCAN lattice constants, Å": [4.272, 4.272, 8.582], "r²SCAN bulk modulus, GPa": 280, "supercell": "128 sites, at least 12.08 Å from their images", "formation energy, eV per atom": {"r²SCAN": -1.54, "PBEsol": -1.47, "RPBE": -1.24, "optB86b-vdW": -1.49}, "r²SCAN mean Bader charges, e": {"Ti": 1.83, "C": -1.9, "N": -1.76}}, "values": {"migration barrier, eV": {"r²SCAN": 4.6, "PBEsol": 5.06, "RPBE": 4.56, "optB86b-vdW": 4.71, "HSE06": 4.72}, "vacancy's formation energy, eV": {"against pure Ti": {"r²SCAN": 5.65, "PBEsol": 6.03, "RPBE": 5.2, "optB86b-vdW": 5.8}}, "activation energy with equilibrium vacancies, eV": {"against pure Ti": {"r²SCAN": 9.37, "PBEsol": 9.61, "RPBE": 8.49, "optB86b-vdW": 9.3}}, "binding energy of the lowest pair, eV": {"r²SCAN": 0.87, "PBEsol": 1.48, "RPBE": 1.27, "optB86b-vdW": 1.2}, "activation energy at a fixed concentration of vacancies, eV": {"r²SCAN": 3.73, "PBEsol": 3.58, "RPBE": 3.29, "optB86b-vdW": 3.5}, "r²SCAN binding energy of a pair 5.25 Å apart, partly with the quicker settings, eV": -0.06, "the path's highest hop that moves the guest": {"in which": "the guest moves 2.42 Å", "its top over the lowest pair, eV": {"r²SCAN": 3.51, "PBEsol": 3.54, "RPBE": 3.22, "optB86b-vdW": 3.36}}, "directions": "That barrier is for travel within the (0 0 1) plane or any equivalent. A vacancy that goes further than 5.4 Å from the guest wasn't tried, and might open more directions at that barrier.", "migration barrier in all three dimensions (an upper bound), eV": {"r²SCAN": 4.65, "PBEsol": 5.35, "RPBE": 4.79, "optB86b-vdW": 5.0}, "agreement": "r²SCAN, PBEsol, RPBE and optB86b-vdW put the migration barrier from 4.56 to 5.06 eV, a spread of 11% of r²SCAN's value."}, "rates": {"about": "Each is log₁₀ of a rate in s⁻¹, as ν exp(−E/kT) with that functional's energy. ν is 5.2 THz, the frequency in a sine-shaped well of the limiting hop's r²SCAN height, length and mass. That leaves out the entropy and the number of equivalent hops, which can add two or more decades, and an error of 0.1 eV is 0.75 decades at 400 °C.", "one pair's passages over the highest saddle": {"100 °C": {"r²SCAN": -49.3, "PBEsol": -55.6, "RPBE": -48.9, "optB86b-vdW": -50.9}, "400 °C": {"r²SCAN": -21.7, "PBEsol": -25.2, "RPBE": -21.5, "optB86b-vdW": -22.5}, "800 °C": {"r²SCAN": -8.9, "PBEsol": -11.0, "RPBE": -8.7, "optB86b-vdW": -9.4}}}, "the lowest form, in r²SCAN": {"form": "The guest lies off the sites, 0.83 Å from the nearest. Empty or shared sites: Ti (0.8 Å from the guest), C (1.3 Å from the guest), Ti (2.4 Å from the guest). An atom of C (2.9 Å from the guest) lies off the sites, 1.33 Å from an atom of C.", "guest's nearest atoms' distances, Å": {"C": [2.24, 2.43, 2.9], "N": [2.43, 2.43], "Ti": [2.65, 2.65, 2.69]}, "guest's Bader charge, e": -0.09, "guest's Bader volume, Å³": 18.0, "guest's moment, μB": 0.0, "relaxation volume, Å³": 5.0, "atoms around the guest (x y z from it, Å)": "C 0.00 2.15 -0.65; N 2.27 -0.09 -0.84; N -2.27 -0.09 -0.84; C 0.00 -2.29 -0.83; Ti 2.30 -0.06 1.30; Ti -2.30 -0.06 1.30; Ti 0.00 -2.36 1.29; C 0.00 2.86 0.48; N 0.00 -0.10 -3.06; Ti 2.23 1.99 -0.83; Ti -2.23 1.99 -0.83; Ti 2.12 -2.20 -0.85; Ti -2.12 -2.20 -0.85; N 2.31 1.99 1.31; N -2.31 1.99 1.31; N 2.13 -2.24 1.30; N -2.13 -2.24 1.30"}, "the highest saddle, in r²SCAN": {"on a hop in which": "an atom of Ti moves 3.07 Å", "guest's nearest atoms' distances, Å": {"N": [2.3, 2.42, 2.42], "C": [2.45, 2.96], "Ti": [2.68, 2.68, 2.78, 2.86, 2.95, 2.95]}, "guest's Bader charge, e": 0.0, "guest's Bader volume, Å³": 16.6, "guest's moment, μB": 0.0, "relaxation volume, Å³": 9.5, "atoms around the guest (x y z from it, Å)": "N 0.00 0.90 -2.12; N -2.29 0.79 0.13; N 2.29 0.79 0.13; C 0.00 0.77 2.32; Ti -2.32 -1.32 0.13; Ti 2.33 -1.32 0.13; Ti 0.00 -1.27 2.47; Ti 0.00 -2.81 -0.53; Ti -2.04 0.75 -2.00; Ti 2.04 0.75 -2.00; C 0.00 2.96 0.13; C -2.11 -1.38 -1.95; C 2.11 -1.38 -1.95; Ti -2.13 0.78 2.28; Ti 2.13 0.78 2.28; C 0.00 -3.10 1.35; N -2.15 -1.35 2.29; N 2.15 -1.35 2.29"}, "path": {"about": "Energies here are r²SCAN's with the quicker settings, over form A, which is the lowest with the final ones. These hops can be repeated without end, and each round advances the guest by 3.02 Å along [1 1 0] on average.", "forms": {"A": {"energy, eV": 0.0, "form": "The guest lies off the sites, 0.83 Å from the nearest. Empty or shared sites: Ti (0.8 Å from the guest), C (1.3 Å from the guest), Ti (2.4 Å from the guest). An atom of C (2.9 Å from the guest) lies off the sites, 1.33 Å from an atom of C."}, "B": {"energy, eV": 0.82, "form": "The guest is on a site of Ti, 0.33 Å from its centre. Empty site: Ti (2.7 Å from the guest)."}, "C": {"energy, eV": 0.99, "form": "The guest is on a site of Ti, 0.27 Å from its centre. Empty site: Ti (2.8 Å from the guest)."}, "D": {"energy, eV": 2.85, "form": "The guest is on a site of Ti, 0.44 Å from its centre. Empty or shared sites: C (1.7 Å from the guest), Ti (2.7 Å from the guest). An atom of C (2.7 Å from the guest) lies off the sites, 1.55 Å from an atom of C."}, "E": {"energy, eV": 2.05, "form": "The guest is on a site of Ti, 0.34 Å from its centre. Empty or shared sites: C (1.8 Å from the guest), Ti (3.9 Å from the guest). An atom of C (3.1 Å from the guest) lies off the sites, 1.35 Å from an atom of C."}, "F": {"energy, eV": 0.97, "form": "The guest is on a site of Ti, 0.12 Å from its centre. Empty site: Ti (4.2 Å from the guest)."}, "G": {"energy, eV": 3.68, "form": "The guest is on a site of Ti, 0.6 Å from its centre. Empty or shared sites: C (1.9 Å from the guest), Ti (4.0 Å from the guest). An atom of C (1.9 Å from the guest) lies off the sites, 1.37 Å from an atom of C."}, "H": {"energy, eV": 1.87, "form": "The guest lies off the sites, 1.07 Å from the nearest. Empty or shared sites: C (1.1 Å from the guest), Ti (1.1 Å from the guest), Ti (3.2 Å from the guest). An atom of C (2.2 Å from the guest) lies off the sites, 1.35 Å from an atom of C."}, "I": {"energy, eV": 0.89, "form": "The guest lies off the sites, 0.79 Å from the nearest. Empty or shared sites: Ti (0.8 Å from the guest), C (1.3 Å from the guest), Ti (3.5 Å from the guest). An atom of C (4.3 Å from the guest) lies off the sites, 1.34 Å from an atom of C."}, "J": {"energy, eV": 1.22, "form": "The guest lies off the sites, 0.77 Å from the nearest. Empty or shared sites: Ti (0.8 Å from the guest), C (1.4 Å from the guest), Ti (3.5 Å from the guest). An atom of C (4.1 Å from the guest) lies off the sites, 1.44 Å from an atom of N."}, "K": {"energy, eV": 1.78, "form": "The guest is on a site of Ti, 0.52 Å from its centre. Empty or shared sites: C (1.6 Å from the guest), Ti (3.8 Å from the guest). An atom of C (3.4 Å from the guest) lies off the sites, 1.37 Å from an atom of N."}}, "hops": [{"from": "B", "to": "C", "in which": "an atom of Ti moves 2.92 Å", "top, eV": 4.36}, {"from": "C", "to": "C", "in which": "the guest moves 2.54 Å", "top, eV": 1.92}, {"from": "C", "to": "B", "in which": "an atom of Ti moves 2.92 Å", "top, eV": 4.36}, {"from": "B", "to": "D", "in which": "the guest moves 2.37 Å", "top, eV": 3.17}, {"from": "D", "to": "E", "in which": "an atom of Ti moves 3.07 Å", "top, eV": 4.61}, {"from": "E", "to": "F", "in which": "an atom of C moves 1.45 Å", "top, eV": 2.84}, {"from": "F", "to": "G", "in which": "an atom of C moves 1.84 Å", "top, eV": 4.18}, {"from": "G", "to": "H", "in which": "an atom of C moves 1.89 Å", "top, eV": 4.33}, {"from": "H", "to": "I", "in which": "the guest moves 2.42 Å", "top, eV": 3.49}, {"from": "I", "to": "J", "in which": "an atom of C moves 0.64 Å and an atom of N moves 0.51 Å", "top, eV": 1.49}, {"from": "J", "to": "K", "in which": "an atom of C moves 1.13 Å", "top, eV": 2.09}, {"from": "K", "to": "D", "in which": "an atom of Ti moves 3.1 Å and an atom of C moves 1.06 Å", "top, eV": 4.61}, {"from": "D", "to": "B", "in which": "the guest moves 2.37 Å", "top, eV": 3.17}]}, "notes_on_the_results": {"doubts": ["The host's atoms are arranged otherwise in the lowest pair than round the lone vacancy. The other methods take r²SCAN's choice for each, which may itself make their binding energies differ."]}, "run_times": ["r²SCAN relaxation of the perfect supercell, in our DFT code (128 atoms): 63 s on 16 vCPUs (AMD EPYC).", "r²SCAN single points at the full cutoff, on the fine mesh with a search for lower electronic states, and on the coarse mesh, in our DFT code, 8 runs (127 to 128 atoms): 909 to 5,070 s each on 16 vCPUs (AMD EPYC, Intel Xeon).", "single points in PBEsol, RPBE, optB86b-vdW, in our DFT code, 4 runs (127 to 128 atoms): 143 to 1,093 s each on 8 vCPUs (AMD EPYC).", "relaxations of a reference crystal or molecule in each functional, in our DFT code, 10 runs (1 to 8 atoms): 5 to 119 s each on 8 vCPUs (AMD EPYC).", "a search for forms and paths with the learned potential PET-OMat-S 1.0, which only proposes structures (127 atoms): 1,227 s on 8 vCPUs (Intel Xeon).", "a stretch of the search for the lowest path, which is many r²SCAN relaxations and elastic bands, in our DFT code, 5 runs (127 atoms): 305 to 3,352 s each on 16 vCPUs (Intel Xeon).", "r²SCAN single points at the full cutoff, on the fine mesh with a search for lower electronic states, and on the coarse mesh, in our DFT code (127 atoms): 939 s on 32 vCPUs (AMD EPYC).", "single points in HSE06, in our DFT code (127 atoms): 70 s on one H100.", "a search for single sites' forms with the learned potential PET-OMat-S 1.0, which only proposes structures, 2 runs (127 to 128 atoms): 81 to 212 s each on 4 vCPUs (AMD EPYC, Intel Xeon).", "r²SCAN relaxations of one site, in our DFT code, 2 runs (127 to 128 atoms): 69 to 420 s each on 8 vCPUs (AMD EPYC)."]}